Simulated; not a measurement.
{"formula": "Ag3VF8", "space_group": "C222", "property": "relaxed structure and formation energy", "method": {"name": "r²SCAN", "program": "dft", "known_error": "On oxides and halides in our tests, it missed measured formation enthalpies by 0.07 eV per atom and volumes by 1% on average. Its competing phases and elements may have used any of our builds. Put on one zero, their energies agreed within 0.13 meV per atom in nine of ten, but about one magnetic run in fifty ended in another state."}, "notes": ["A learned potential took the relaxation's first steps, and DFT finished it. No distortion of lower symmetry was looked for, except any that an order of spins or orbitals brings, so the crystal may be unstable against one.", "The hull is built from a list of measured and predicted phases of these elements, in the same method. Most of those were relaxed by a learned potential and then loosely by DFT, which in a few left the potential's cell as it was.", "In our tests the cohesive energies of 22 transition metals missed by 0.4 eV per atom on average, and a compound carries its elements' errors in proportion.", "A label such as Ag1 counts that element's sites, in the structure's order.", "The formation energy is relative to fcc Ag, bcc V and F₂ molecules.", "Our list of phases has no other structure of this formula, so none was compared.", "r²SCAN can choose the wrong magnetic order, or give one to a crystal that really has none."], "caution": "Some of these results are doubtful; see the notes after them.", "values": {"formation_energy_eV_per_atom": -2.008, "energy_above_hull_meV_per_atom": 83, "cohesive_energy_eV_per_atom": 3.7, "band_gap_eV": 0.14, "gap_is_direct": false, "least_direct_gap_eV": 0.18, "density_g_per_cm3": 4.11, "volume_Å3_per_atom": 17.75, "magnetic_order": "ferrimagnetic", "kind_of_order_is_decided_in_this_method": false, "net_moment_μB_per_formula_unit": 0.0, "dimensions_of_bonding": 3, "is_polar": false, "nearest_neighbours_Å": {"V–F": 1.8, "Ag–F": 2.1}, "neighbours": {"Ag1": "6 F (2 at 2.10 and 4 at 2.58 Å, the nearest two 180° apart)", "Ag2": "6 F (2 at 2.27, 2 at 2.48 and 2 at 2.67 Å)", "V": "6 F (4 at 1.80 and 2 at 1.83 Å) [VF₆ octahedron, angles 86 to 94°]", "F1": "3 Ag (1 at 2.10 and 2 at 2.27 Å)", "F2": "1 V at 1.83 Å and 2 Ag at 2.48 Å", "F3": "1 V at 1.80 Å and 2 Ag at 2.58 and 2.67 Å"}, "shortest_distances_of_other_pairs_Å": {"Ag–Ag": 3.5, "Ag–V": 3.54}, "lowest_mixture_of_other_formulas": [{"formula": "AgVF6", "space_group": "R-3", "share_of_atoms": 0.667, "formation_energy_eV_per_atom": -2.557, "structure_is_from": "Alexandria"}, {"formula": "AgF", "space_group": "P6_3/mmc", "share_of_atoms": 0.333, "formation_energy_eV_per_atom": -1.159, "structure_is_from": "our own calculations"}], "energy_above_that_mixture_meV_per_atom": 83}, "structure": {"cell": {"a": 5.492, "b": 10.96, "c": 7.077}, "sites": [["Ag", "2a", 0, 0, 0], ["Ag", "4k", 0.25, 0.25, 0.7611], ["V", "2d", 0, 0, 0.5], ["F", "4g", 0, 0.1918, 0], ["F", "4h", 0, 0.1671, 0.5], ["F", "8l", 0.2275, 0.012, 0.682]], "relaxed_in": "r²SCAN", "before_relaxation": {"source": "a calculated one from the Alexandria database", "space_group": "C222", "cell": {"a": 5.585, "b": 11.091, "c": 6.909}, "sites": [["Ag", "2a", 0, 0, 0], ["Ag", "4k", 0.25, 0.25, 0.7564], ["V", "2d", 0, 0, 0.5], ["F", "4g", 0, 0.1971, 0], ["F", "4h", 0, 0.1755, 0.5], ["F", "8l", 0.2362, 0.009, 0.69]]}}, "notes_on_the_results": {"notes": ["In a separate calculation of its elastic constants at 0 K, a strain lowered the structure's energy, so it came out mechanically unstable. These values are for it undistorted.", "Through its 6 F, Ag1 shares edges with 4 Ag and 2 V. Through its 6 F, Ag2 shares edges with 2 Ag and 2 V, and corners with 4 Ag (Ag–F–Ag 137 to 147°). Through its 6 F, V shares edges with 6 Ag.", "The AgF in the mixture lies 20 meV per atom below a measured form, which is in space group Fm-3m (COD 9008598).", "The magnetic order is undecided, since the lowest states are too close to rank with confidence.", "The gap depends on the order: in r²SCAN and on the same k-points, another state, with opposed spins and no net moment, has a gap that is 0.06 eV wider.", "The band gap is indirect, from the zone-boundary point k = (0, 1, 0) to the zone-boundary point k = (0, 1, 0.5). Both edges of the gap belong to the spin of the positive moments. The least direct gap within one spin lies at the zone-boundary point k = (0, 1, 0). Here k is in the reciprocal axes of the conventional cell.", "In r²SCAN, a gap as narrow as this crystal's is often half the real one, or less."]}, "run_times": {"relaxation_and_ground_state": ["The learned potential PET-OMat, first guess at the structure, which DFT may not use (12 atoms): 11 s on 4 vCPUs (AMD EPYC).", "r²SCAN single point, 5 runs (12 atoms): from 13 s (96 k-points, light settings) to 40 s (48 k-points, spin-polarised) on 4 vCPUs (AMD EPYC), summing to 2.4 min.", "r²SCAN single point, 6 runs (spin-polarised): from 19 s (24 atoms, 48 k-points, light settings) to 43 s (24 atoms, 72 k-points, light settings) on 16 vCPUs (AMD EPYC), summing to 2.9 min.", "r²SCAN relaxation, 7 runs: from 10 s (12 atoms, 240 k-points, 2 steps) to 1.8 min (24 atoms, 120 k-points, spin-polarised, 4 steps) on 16 vCPUs (AMD EPYC), summing to 5.9 min.", "r²SCAN single point with band energies, 2 runs (12 atoms, 240 k-points, spin-polarised): 24 s (bands at 8 k-points) and 26 s (bands at 110 k-points) on 16 vCPUs (AMD EPYC).", "Together these used 2.7 vCPU-hours."]}}